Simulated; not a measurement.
{"formula": "Cs2Th2SnTe6", "space_group": "C2/m", "property": "electric field gradients and quadrupole couplings", "method": {"name": "r²SCAN+rVV10", "program": "dft", "known_error": "In our tests on 74 crystals, 83 quadrupole couplings of various elements lay typically 10% from the measured ones, and within 25% four times in five, though small ones can be far off."}, "notes": ["The gradients are for atoms at rest. Vzz is the tensor's principal value of largest size. A coupling is the size of eQVzz/h, for the isotope's tabulated quadrupole moment Q (Stone, IAEA, INDC(NDS)-0833, 2021). A site's number counts its element's sites in the structure's order.", "Spin–orbit coupling is left out, which can move the gradients at and beside Th, Sn and Te. In our tests it moved some heavy elements' by next to nothing, and Bi's in Bi₂Se₃ by over half.", "We haven't compared a gradient at Th with measurement, so the known error doesn't cover it.", "The remaining notes are on the crystal's structure and ground state.", "The gap in r²SCAN+rVV10 is typically 20 to 30% too narrow, by our tests."], "values": {"sites": {"Cs": {"Vzz_1e21_V_per_m2": -7.17, "asymmetry": 0.17, "Vzz_axis": "at 44° to its shortest bond (to Te)", "isotope": "133Cs", "quadrupole_coupling_size_MHz": 0.595, "highest_NQR_line_MHz": 0.127}, "Th": {"Vzz_1e21_V_per_m2": 4.85, "asymmetry": 0.08, "isotope": "229Th", "quadrupole_coupling_size_MHz": 365, "highest_NQR_line_MHz": 109}, "Sn": {"Vzz_1e21_V_per_m2": -2.8, "asymmetry": 0.24}, "Te1": {"Vzz_1e21_V_per_m2": 14.2, "asymmetry": 0.07}, "Te2": {"Vzz_1e21_V_per_m2": 14.2, "asymmetry": 0.06}}}, "structure": {"cell": {"a": 7.929, "b": 13.716, "c": 9.332, "beta": 105.98}, "sites": [["Cs", "4g", 0, 0.163, 0], ["Th", "4h", 0, 0.333, 0.5], ["Sn", "2c", 0, 0, 0.5], ["Te", "4i", 0.2792, 0, 0.3066], ["Te", "8j", 0.2334, 0.1692, 0.6933]], "relaxed_in": "r²SCAN+rVV10", "starting_structure": "a calculated one from the Alexandria database"}, "ground_state": {"method": "r²SCAN+rVV10", "program": "dft", "energy_above_hull_meV_per_atom": 14, "magnetic_order": "none"}, "run_times": {"this_property": ["r²SCAN+rVV10 single point with electric field gradients (11 atoms, 96 k-points): 22 s on 16 vCPUs (Intel Xeon)."]}}